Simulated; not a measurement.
{"material": "amorphous As₃₅Sb₃₁Se₂₁Te₁₃", "nominal_atomic_percent": {"As": 35.0, "Sb": 31.0, "Se": 21.0, "Te": 13.0}, "how_its_cells_were_made": "A learned potential (a NEP) cooled 6 melts of about 100 atoms (starting temperature 1200 K) at 0.7 K/ps, under 0.3 GPa, and another, PET-MAD, annealed them. VASP, in r²SCAN+rVV10 without spin, then relaxed each glass's atoms and volume at 0 K. The melts were cooled under a load, which was chosen to bring six trial glasses near their measured densities. So fast a quench leaves more disorder than a real glass has, and the composition may really crystallise or unmix.", "cell": "Number 6 of 6. One cell's values scatter about the glass's.", "atoms_in_the_cell": {"As": 35, "Sb": 31, "Se": 21, "Te": 13}, "structure": {"method": "A learned potential's quench, last relaxed in r²SCAN+rVV10 by our DFT code.", "cubic_cell_side_angstrom": 14.457, "positions_angstrom": {"As": [[2.07, 0.62, 8.71], [1.64, 11.1, 4.95], [2.27, 14.09, 12.38], [13.54, 13.92, 10.29], [0.89, 1.01, 10.83], [13.96, 12.15, 4.22], [9.26, 7.72, 12.49], [2.16, 4.21, 9.93], [4.44, 0.9, 9.16], [11.52, 0.53, 12.93], [3.41, 0.57, 1.25], [11.53, 5.07, 4.76], [11.64, 1.06, 10.53], [11.6, 11.68, 8.58], [1.9, 12.4, 7.07], [3.72, 12.19, 10.47], [13.94, 6.76, 7.16], [10.91, 6.33, 11.36], [3.61, 12.25, 3.99], [1.74, 6.02, 6.58], [0.42, 14.09, 3.06], [9.47, 9.8, 11.14], [3.29, 13.96, 5.77], [11.94, 7.98, 9.87], [1.15, 11.85, 12.82], [13.86, 10.84, 11.2], [2.35, 12.97, 2.02], [1.81, 8.57, 5.86], [1.21, 7.57, 10.05], [1.4, 0.85, 4.92], [1.45, 1.13, 14.28], [14.24, 9.26, 7.16], [0.97, 9.86, 9.32], [7.19, 10.32, 11.91], [13.67, 6.27, 9.51]], "Sb": [[13.12, 13.72, 7.64], [3.56, 9.83, 11.84], [13.43, 10.64, 1.97], [8.83, 0.54, 12.92], [8.84, 5.36, 9.96], [4.71, 3.82, 0.63], [13.93, 3.37, 2.11], [6.41, 12.46, 10.43], [7.11, 9.29, 4.85], [0.62, 7.44, 3.69], [12.42, 3.01, 13.37], [7.65, 13.66, 4.86], [5.77, 8.72, 10.26], [3.26, 6.35, 8.75], [10.63, 7.61, 7.51], [3.25, 2.09, 3.47], [8.56, 2.62, 0.49], [11.46, 6.64, 2.53], [3.78, 10.74, 8.19], [9.34, 12.27, 0.72], [11.04, 11.2, 12.92], [6.02, 7.52, 14.2], [10.55, 13.61, 4.34], [7.82, 5.35, 5.43], [8.76, 14.28, 8.51], [4.66, 3.28, 10.41], [4.67, 2.27, 6.86], [1.64, 7.69, 12.67], [10.74, 8.73, 14.44], [6.39, 12.52, 1.05], [4.37, 6.89, 4.0]], "Se": [[12.61, 3.3, 10.8], [6.77, 4.21, 13.61], [8.47, 9.57, 0.85], [6.24, 11.51, 7.84], [10.28, 12.91, 10.26], [13.4, 3.63, 4.67], [4.62, 9.85, 14.17], [5.54, 8.88, 2.79], [12.71, 8.48, 4.06], [5.9, 4.84, 3.67], [10.27, 4.34, 13.97], [9.94, 11.38, 3.08], [13.89, 9.01, 12.85], [1.93, 4.1, 2.55], [5.63, 4.39, 8.12], [13.58, 5.83, 1.25], [3.89, 6.31, 0.75], [5.45, 6.64, 11.75], [8.9, 7.47, 4.31], [8.3, 7.6, 8.68], [5.6, 7.7, 6.23]], "Te": [[1.49, 9.36, 1.78], [6.57, 0.44, 2.56], [10.71, 0.4, 1.7], [9.52, 3.69, 3.82], [13.84, 12.8, 0.04], [5.65, 13.83, 13.23], [10.52, 4.76, 7.73], [2.7, 3.18, 13.12], [8.3, 1.91, 10.5], [9.92, 11.37, 6.67], [11.01, 1.12, 7.27], [1.48, 3.02, 7.7], [7.44, 1.66, 6.26]]}}, "density": {"method": "The volume that VASP's r²SCAN+rVV10 gave after the learned potential's quench.", "known_error": "It was about 4% under the measured density in 32 chalcogenide glasses and films.", "g_per_cm3": 5.34}, "thermal_conductivity": {"method": "Calculated by the harmonic theory of Allen and Feldman, in r²SCAN+rVV10 without spin, by our plane-wave PAW DFT code. That relaxed the cell's atoms again at its volume, to 0.003 eV/Å, and found its force constants by perturbation theory, at 300 eV and Γ. They were interpolated to 4×4×4 wavevectors. The long-ranged forces of the Born charges are left out in this cell, where the filled and empty levels at that k-point, which may be a defect's, lie within 0.5 eV, and the levels there are smeared by 0.05 eV. A mode's diffusivity sums its couplings to the others by the heat flux, and we gave that sum's delta function a Gaussian's standard deviation of 0.36 meV, which is four spacings of the lower half of the modes. The modes have Bose–Einstein statistics, and the structure is frozen at every temperature. Anharmonicity, the long free paths of sound waves, any electrons' heat and a film's interfaces are left out.", "known_error": "It usually reads low, and it failed its check on changes. For about 35 chalcogenide glasses and films at room temperature, it gave a median of about 0.75 of the measured value, and 0.6 to 1.15 for eight in ten. Most bulk selenides read about 0.7, as did Ge₂Sb₂Te₅, the best-measured film, while one laboratory's films and two Te-rich glasses mostly read high. It followed the changes among bulk Ge–Ga–Se glasses, but among like tellurides it did worse than assuming none. Other temperatures are unchecked, and many such glasses soften or crystallise below 600 K.", "at_300_k_w_per_m_k": 0.135, "along_x_y_and_z_at_300_k_w_per_m_k": [0.12, 0.122, 0.162], "by_temperature_w_per_m_k": {"100 K": 0.125, "150 K": 0.131, "200 K": 0.133, "250 K": 0.134, "300 K": 0.135, "400 K": 0.136, "500 K": 0.136, "600 K": 0.136}}, "run_times": ["r²SCAN+rVV10 relaxation, perturbation theory and Allen–Feldman sums in our DFT code (100 atoms): 987 s on 16 vCPUs (AMD EPYC)."]}